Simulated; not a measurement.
{"formula": "Sm2Cr2Fe15", "space_group": "R-3m", "property": "plasma frequency and Fermi velocity", "method": {"name": "r²SCAN", "program": "Our DFT code and BoltzTraP2 26.3.1", "known_error": "In our tests on 28 metals, its plasma frequencies missed the measured ones by 13% in the median and were mostly too high, most of all in the magnets Fe and FeSn, at 1.7 and 2.6 times the measured."}, "notes": ["BoltzTraP2 interpolated the bands from 663 irreducible k-points. The sums over the Fermi surface are at 300 K, without spin–orbit coupling. The plasma frequency is Drude's, unscreened. All electrons are taken to have one mean free path λ, which isn't calculated. Correlations that make electrons heavier are left out.", "These are the figures of the magnetic order that is given, and can change much with that order.", "The remaining notes are on the crystal's structure and ground state.", "Sm is calculated as trivalent, with its 4f electrons held in the core, so their moment and levels are left out. Its PAW file is pslibrary's, regenerated with an added f projector that was set by agreement with VASP.", "r²SCAN puts the magnetic metals Cr, Fe and Co too low in energy beside many of their compounds, so one that has been made can seem unstable, most of all where that element is among its competing phases.", "r²SCAN can give a metal moments that are too large, or that the real one lacks, and can choose the wrong order."], "caution": "The crystal's structure or ground state is in some doubt; see the notes after the results.", "structure": {"cell": {"a": 8.602, "c": 12.393}, "sites": [["Sm", "6c", 0, 0, 0.3393], ["Cr", "6c", 0, 0, 0.0789], ["Fe", "9d", 0.5, 0, 0.5], ["Fe", "18f", 0.3008, 0, 0], ["Fe", "18h", 0.1659, 0.8341, 0.1738]], "relaxed_in": "r²SCAN", "starting_structure": "a calculated one from the Materials Project"}, "values": {"plasma_frequency_eV": 2.61, "rms_fermi_velocity_1e5_m_per_s": 2.42, "resistivity_times_mean_free_path_1e-16_ohm_m2": 20.7, "lowest_plasma_frequency_eV": 2.38, "highest_plasma_frequency_eV": 3.02, "resistivity_times_mean_free_path_along_best_axis_1e-16_ohm_m2": 15.7, "resistivity_times_mean_free_path_along_worst_axis_1e-16_ohm_m2": 24.6, "spin_polarisation_of_current_percent": 27}, "ground_state": {"method": "r²SCAN", "program": "our DFT code", "energy_above_hull_meV_per_atom": 106, "magnetic_order_without_4f_moments": "ferrimagnetic"}, "notes_on_the_results": {"notes": ["The plasma frequency is 2.38 eV in the ab plane and 3.02 along c, with a root mean square of 2.61.", "The resistivity times λ is 24.6 × 10⁻¹⁶ Ω m² in the ab plane and 15.7 along c, with a harmonic mean of 20.7.", "The mean plasma frequency is 2.08 eV for the majority spin and 1.58 eV for the minority spin, which add in squares. In these sums the two spins have 0.19 and 0.43 states per eV and atom, with root-mean-square velocities of 3.49 and 1.76 × 10⁵ m/s. With one relaxation time, the current's spin polarisation is 27%, in favour of the majority spin.", "The remaining notes are on the crystal's structure and ground state.", "The search of magnetic orders also led to another form, with space group R-3m and 14.20 Å³ per atom, which is 7 meV per atom lower, and which the energy above the hull doesn't count."]}, "run_times": {"this_property": ["Our DFT code, r²SCAN single point with band energies, 13 runs (19 atoms, 400 k-points, spin-polarised): from 40 s (bands at 44 k-points) to 85 s (bands at 160 k-points) on 16 vCPUs (AMD EPYC), summing to 14 min.", "BoltzTraP2, band interpolation and Boltzmann transport, 4 runs (19 atoms): from 7 s (19 bands, 98 irreducible k-points) to 17 s (20 bands, 663 irreducible k-points) on 4 vCPUs (AMD EPYC), summing to 40 s.", "Together these used 3.8 vCPU-hours."]}}